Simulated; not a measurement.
{"formula": "PbLaO2(NO3)", "space_group": "Cm", "property": "effective masses", "method": {"name": "r²SCAN+rVV10 without spin–orbit coupling or phonons, as the bare bands' conductivity masses, averaged over each edge's carriers at 300 K", "program": "The DFT code and BoltzTraP2 26.3.1"}, "notes": ["The layers lie in the bc plane.", "A carrier's mass is the harmonic mean over directions.", "The distance to the next band is the least at one k-point, among the states within 0.1 eV of the edge.", "Spin–orbit coupling on its heavy atoms can change the masses markedly.", "Coordinates of k are in the reciprocal axes of the conventional cell.", "The remaining notes are on the crystal's structure and ground state.", "The gap in r²SCAN+rVV10 is typically 20 to 30% too narrow, by our tests."], "caution": "Some of these results are doubtful; see the notes after them.", "values": {"electron_mass_mₑ": 3.7, "electron_masses_by_direction_mₑ": {"along b": 2.1, "at 17° from [101]": 5.6, "at 27° from c": 6.6}, "electron_mass_within_layers_mₑ": 3.2, "electron_density_of_states_mass_mₑ": 5.4, "effective_density_of_conduction_states_at_300_K_per_cm3": 3.2e+20, "conduction_bottom_at": "near k = (0.49, 0, −0.26)", "distance_to_the_next_conduction_band_eV": 1.34, "hole_mass_mₑ": 2.4, "hole_masses_by_direction_mₑ": {"at 6° from c": 1.6, "along b": 1.8, "at 6° from the normal to the bc plane": 14}, "hole_mass_within_layers_mₑ": 1.7, "hole_density_of_states_mass_mₑ": 2.9, "effective_density_of_valence_states_at_300_K_per_cm3": 1.3e+20, "valence_top_at": "zone-boundary point k = (0, 0, 0.5)", "distance_to_the_next_valence_band_eV": 0.74}, "structure": {"cell": {"a": 13.417, "b": 4.651, "c": 3.843, "beta": 96.89}, "sites": [["Pb", "2a", 0, 0, 0], ["La", "2a", 0.3388, 0, 0.4246], ["N", "2a", 0.6865, 0, 0.7545], ["O", "2a", 0.4322, 0, 0.9668], ["O", "2a", 0.6177, 0, 0.5101], ["O", "2a", 0.8982, 0, 0.4605], ["O", "4b", 0.2221, 0.2668, 0.8789]], "relaxed_in": "r²SCAN+rVV10", "starting_structure": "a calculated one from the Materials Project"}, "ground_state": {"method": "r²SCAN+rVV10", "program": "dft", "energy_above_hull_meV_per_atom": 63, "magnetic_order": "none"}, "notes_on_the_results": {"on_the_method": {"known_error": "We have no test on bands as narrow as its electrons', whose masses depend strongly on the functional, and whose real carriers often hop as small polarons, while in our tests the holes' masses of nine semiconductors were 13% off HSE06's."}}, "run_times": {"this_property": ["r²SCAN+rVV10 single point with band energies, 3 runs (8 atoms, 75 k-points): from 5 s (bands at 1 k-point) to 15 s (bands at 125 k-points) on 4 vCPUs, summing to 27 s.", "r²SCAN+rVV10 single point with band energies, 3 runs (8 atoms, 75 k-points): from 5 s (bands at 289 k-points) to 20 s (bands at 320 k-points) on 16 vCPUs, summing to 41 s.", "BoltzTraP2, band interpolation and Boltzmann transport (8 atoms, 2 bands, 462 irreducible k-points): 9 s on 4 vCPUs (AMD EPYC).", "Together these used 13 vCPU-minutes."]}}